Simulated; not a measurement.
{"formula": "Na3Hg2RhO6", "space_group": "C2/m", "property": "band gap", "method": {"name": "HSE06, without phonons or spin–orbit coupling", "program": "dft", "known_error": "In our one test on a magnet of a 4d or 5d metal HSE06's gap was about 2 eV wider than the measured one, and in 44 magnetic insulators of 3d metals it missed by 0.7 eV on average."}, "notes": ["Whether the gap is direct is judged in the zone of the magnetic cell, which is twice as large as the crystal's primitive cell and folds its bands.", "Spin–orbit coupling, which is left out, may change this gap.", "An atomic sphere holds only a third to three quarters of a 4d or 5d ion's spin.", "The remaining notes are on the crystal's structure and ground state.", "The magnetic orders were compared without spin–orbit coupling, which is strong on Rh, and can change which is lowest.", "r²SCAN can choose the wrong magnetic order, or give one to a crystal that really has none."], "caution": "Some of these results are doubtful; see the notes after them.", "values": {"band_gap_eV": 0.8, "gap_type": "indirect", "least_direct_gap_eV": 0.94, "band_gap_with_spin_orbit_eV": null, "sizes_of_the_largest_moments_within_atomic_spheres_μB": {"Rh": 0.99, "O": 0.12}}, "structure": {"cell": {"a": 5.926, "b": 9.923, "c": 5.675, "beta": 113.23}, "sites": [["Na", "2a", 0, 0, 0], ["Na", "4g", 0, 0.3319, 0], ["Hg", "4h", 0, 0.1694, 0.5], ["Rh", "2d", 0, 0.5, 0.5], ["O", "4i", 0.2874, 0, 0.6922], ["O", "8j", 0.2076, 0.3571, 0.727]], "relaxed_in": "r²SCAN", "starting_structure": "a calculated one from the Alexandria database"}, "ground_state": {"method": "r²SCAN", "program": "dft", "energy_above_hull_meV_per_atom": 59, "band_gap_eV": 0.06, "band_gap_with_spin_orbit_eV": 0.06, "magnetic_order": "antiferromagnetic"}, "notes_on_the_results": {"notes": ["HSE06 can hold up moments and open a false gap in a compound of a 4d or 5d metal that is really a metal, as many ruthenates and molybdates are.", "HSE06 with spin–orbit coupling isn't set up here for magnets. The change that the coupling makes in r²SCAN would leave a gap of 0.80 eV, but what it does to this partly filled shell there needn't hold in HSE06."]}, "run_times": {"this_property": ["HSE06 single point with band energies, 4 runs (24 atoms, 30 k-points, spin-polarised): from 42 s (bands at 13 k-points) to 2.4 min (bands at 9 k-points) on 16 vCPUs, summing to 5.9 min.", "PBEsol+U single point, 6 runs (24 atoms, 12 k-points, spin-polarised): 10 to 20 s each on 4 vCPUs (Intel Xeon), summing to 94 s.", "PBEsol+U search for the lowest filling of the orbitals (24 atoms, 12 k-points, spin-polarised, light settings): 1.8 min on 4 vCPUs (Intel Xeon).", "Together these used 1.8 vCPU-hours."]}}